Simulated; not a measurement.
{"formula": "ScTi4Fe5", "space_group": "P4/mmm", "property": "Bader charges", "method": {"name": "r²SCAN, with Bader's analysis of the density", "program": "our DFT code", "known_error": "In our tests on over 100 crystals, our DFT code's and VASP's mean charges of an element differed by 0.01 e in the median, and by about 0.3 e at most, in perchlorates, where our DFT code's match a calculation with all the electrons."}, "notes": ["Sites are numbered by element in the order of the structure's list, and are given only where an element's atoms differ by 0.05 e or more.", "A Bader charge is not an oxidation state: in a salt it's usually smaller, and in an alloy it also counts how the atoms share the space.", "Our own script averages the atoms' charges, and gives any maximum of the density on a bond between two like atoms of a non-metal or metalloid to those atoms.", "Electrons between the atoms, as in an electride, count as an atom's unless the density has a maximum there.", "The remaining notes are on the crystal's structure and ground state.", "r²SCAN puts the magnetic metals Cr, Fe and Co too low in energy beside many of their compounds, so one that has been made can seem unstable, most of all where that element is among its competing phases."], "values": {"mean_charges_e": {"Sc": 1.37, "Ti": 1.29, "Fe": -1.31}, "charges_of_unlike_sites_e": {"Fe1": -1.26, "Fe2": -1.39, "Fe3": -1.24}, "mean_basin_volumes_Å3": {"Sc": 10.2, "Ti": 9.5, "Fe": 16.5}}, "structure": {"cell": {"a": 2.961, "c": 14.916}, "sites": [["Sc", "1a", 0, 0, 0], ["Ti", "2g", 0, 0, 0.2033], ["Ti", "2g", 0, 0, 0.4013], ["Fe", "1d", 0.5, 0.5, 0.5], ["Fe", "2h", 0.5, 0.5, 0.1134], ["Fe", "2h", 0.5, 0.5, 0.3059]], "relaxed_in": "r²SCAN", "starting_structure": "a calculated one from the Alexandria database"}, "ground_state": {"method": "r²SCAN", "program": "our DFT code", "energy_above_hull_meV_per_atom": 59, "magnetic_order": "none"}, "run_times": {"this_property": ["Our DFT code, r²SCAN single point with Bader charges (10 atoms, 676 k-points): 31 s on 4 vCPUs (AMD EPYC)."]}}